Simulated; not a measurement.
{"formula": "Ni4Be3Si", "space_group": "R-3m", "property": "optical response and colour of a metal", "method": {"name": "r²SCAN", "program": "dft", "known_error": "In our tests on 21 metals, its reflectance near 633 nm missed the measured one by 4 percentage points in the median, but by 19 to 28 in copper, TiN and AuAl₂, and in an earlier test by 38 in VN."}, "notes": ["The spectrum is that of independent particles, without local fields or spin–orbit coupling. The free electrons' damping isn't calculated, but taken as 0.1 eV. The transitions between bands are smeared by 0.1 eV, and their lifetimes, which would smooth peaks and dips, are left out.", "A reflectance is a flat surface's at normal incidence, and the colour is that of its mirror reflection in daylight. They and ε are means over polarisations. The film is free-standing and has that mean ε, and the sunlight is AM1.5G. The sphere is far smaller than the wavelength, and a value for a range is a mean over photon energy.", "The lowest plasmon is taken as the first energy at which ε₁ rises through zero with an ε₂ under 2, or under 5 if that zero is sharp. The strongest peak of energy loss can lie far higher. Over 8 eV ε₁ often grazes zero, so the plasmon can be many eV wide, and another zero could have counted. Its energy hasn't been tested against measurement."], "structure": {"cell": {"a": 3.744, "c": 18.34}, "sites": [["Ni", "6c", 0, 0, 0.1228], ["Ni", "6c", 0, 0, 0.3738], ["Be", "3a", 0, 0, 0], ["Be", "6c", 0, 0, 0.2516], ["Si", "3b", 0, 0, 0.5]], "relaxed_in": "r²SCAN", "starting_structure": "a calculated one from the Alexandria database"}, "values": {"unscreened_plasma_energy_of_free_electrons_eV": 5.96, "least_unscreened_plasma_energy_over_polarisations_eV": 5.55, "polarisation_of_plasmon_and_onset": "none, as they are those of the mean ε", "lowest_plasmon_eV": 21.77, "interband_onset_eV": null, "reflectance_percent": {"450 nm": 45, "550 nm": 53, "633 nm": 56, "650 nm": 57}, "permittivity_at_633_nm": {"ε1": -5.1, "ε2": 11}, "interband_ε2": {"0.5 eV": 72, "0.75 eV": 29, "1 eV": 15, "1.25 eV": 12, "1.5 eV": 10, "2 eV": 11, "3 eV": 7.4, "5 eV": 10}, "plasmonic_quality_−ε1/ε2_at_633_nm": 0.47, "colour_CIELAB": {"L*": 78, "a*": 0, "b*": 8, "C*": 8}, "sunlight_absorbed_by_an_opaque_piece_percent": 33, "daylight_through_a_10_nm_film_percent": 38, "width_of_hyperbolic_range_eV": 0.0, "absorption_of_a_small_sphere_in_water_um2_per_um3": {"400 to 700 nm": 28, "700 to 1350 nm": 5.6}, "mean_interband_ε2_from_800_to_2500_nm": 22}, "ground_state": {"method": "r²SCAN", "program": "dft", "energy_above_hull_meV_per_atom": 8, "magnetic_order": "none"}, "notes_on_the_results": {"notes": ["The free electrons' plasma energy is 5.96 eV (6.2 across c and 5.5 along c). The mean ε₁ first rises through zero at 3.41 eV, but with an ε₂ of 6.1 that is too damped to count as a plasmon. The lowest zero that is sharp, or has little loss, is the plasmon at 21.77 eV.", "Up to 8 eV, the mean ε₂ of the transitions between bands has a local peak of 14 at 5.2 eV. It is already over 1 at 0.3 eV, the lowest energy that is looked at, so no onset is given. A clear window, in which it stays under 1 just above the plasmon, is looked for only where the plasmon lies under 5 eV.", "Between 0.5 and 5 eV, a small sphere of it in water absorbs with its most prominent peak at 3.40 eV, where its cross-section for each volume is 45 μm² per μm³ and ε is −0.53 + 6.1i for the polarisation that absorbs most. The sphere's plasmon needs ε₁ near −3.5 and a small ε₂.", "From 6.03 eV to 6.32 eV, ε₁ is negative for one polarisation and positive for another, and that is the widest of several such stretches. But to count as hyperbolic it has to be larger in size than ε₂ in both, and no such range is 0.05 eV wide. Within that stretch it comes nearest at 6.23 eV, where ε is 0.29 + 6.0i across c and −0.27 + 5.7i along c."]}, "run_times": {"this_property": ["r²SCAN single point with independent-particle optics (8 atoms, 864 k-points, 90 bands, k·p interpolation between the k-points): 83 s on 4 vCPUs (Intel Xeon)."]}}